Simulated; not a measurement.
{"series": "Loss of allyl from Pd(allyl)Z as a radical, in the gas", "what_changes": "the ligand Z, which stays", "about": "These values are gathered from the members' own records, and the series may have further members that aren't given here. A pair of members is compared in the methods that have both. The methods disagree on it if two put it in opposite orders, each by more than any stated margin, and it's otherwise too close to tell if one is within that margin. Signs are counted likewise. A percentage is null where the mean size is within the margin. Agreement between methods doesn't show that they're right.", "quantities": [{"quantity": "the reaction's enthalpy at 298 K, in kJ/mol", "methods_and_checks": ["Single points, in Gaussian bases, on PBE0-D3(BJ) structures, with shared vibrational and spin–orbit terms. CCSD(T) is in a triple-zeta basis, with MP2's correction to quadruple zeta. A member may never have been made. The check that follows covers only the members that are marked as within it. On 30 measured transition metals' bond enthalpies (nearly all to F, Cl or methyl, and none of them to Zr or Hf), ωB97M-V is off by a mean of 18 kJ/mol (4.8%), and passes the marks that were set beforehand."], "members": [{"member": "PdCp(allyl) (Z = Cp)", "note": "ωB97M-V's reaction energy is 49 kJ/mol below CCSD(T)'s 345 (both electronic), so the main value is unsure. The DFT code warned of allyl in CCSD(T) (reference not lowest), so that method's value is less sure. Its own record has more doubts.", "ωB97M-V": 279.3, "PBE0-D3(BJ)": 292.5, "r²SCAN-D4": 308.2, "ωB97M(2)": 327.0, "CCSD(T)": 327.9}, {"member": "Pd(MeCp)(allyl) (Z = MeCp, methylcyclopentadienyl)", "note": "ωB97M-V's reaction energy is 49 kJ/mol below CCSD(T)'s 345 (both electronic), so the main value is unsure. The DFT code warned of allyl in CCSD(T) (reference not lowest), so that method's value is less sure.", "ωB97M-V": 279.7, "PBE0-D3(BJ)": 292.5, "r²SCAN-D4": 307.2, "ωB97M(2)": 327.5, "CCSD(T)": 329.2}, {"member": "Pd(allyl)2 (Z = allyl, allyl)", "note": "ωB97M-V's reaction energy is 36 kJ/mol below CCSD(T)'s 335 (both electronic), so the main value is unsure. The DFT code warned of allyl in CCSD(T) (reference not lowest), so that method's value is less sure.", "ωB97M-V": 285.1, "PBE0-D3(BJ)": 288.9, "r²SCAN-D4": 295.9, "ωB97M(2)": 321.7, "CCSD(T)": 321.5}, {"member": "Pd(allyl)(hfac) (Z = hfac, hexafluoroacetylacetonato)", "note": "ωB97M-V's reaction energy is 37 kJ/mol below CCSD(T)'s 328 (both electronic), so the main value is unsure. The DFT code warned of allyl in CCSD(T) (reference not lowest), so that method's value is less sure.", "ωB97M-V": 277.7, "PBE0-D3(BJ)": 282.0, "r²SCAN-D4": 297.8, "ωB97M(2)": 317.6, "CCSD(T)": 315.1}], "agreement": {"margin": 4.0, "all methods": {"on_each_member's_sign": {"agree": 4, "disagree": 0}, "on_each_pair's_order": {"agree": 0, "disagree": 2, "too_close_to_tell": 4}}, "PBE0-D3(BJ) against ωB97M-V": {"on_each_member's_sign": {"agree": 4, "disagree": 0}, "on_each_pair's_order": {"agree": 1, "disagree": 0, "too_close_to_tell": 5}, "mean_difference": 8.52, "mean_absolute_difference_as_percent_of_the_mean_size": 3.0, "mean_absolute_difference_in_changes_between_members_as_percent_of_their_mean_size": null}, "r²SCAN-D4 against ωB97M-V": {"on_each_member's_sign": {"agree": 4, "disagree": 0}, "on_each_pair's_order": {"agree": 0, "disagree": 2, "too_close_to_tell": 4}, "mean_difference": 21.8, "mean_absolute_difference_as_percent_of_the_mean_size": 7.8, "mean_absolute_difference_in_changes_between_members_as_percent_of_their_mean_size": null}, "ωB97M(2) against ωB97M-V": {"on_each_member's_sign": {"agree": 4, "disagree": 0}, "on_each_pair's_order": {"agree": 1, "disagree": 2, "too_close_to_tell": 3}, "mean_difference": 43.0, "mean_absolute_difference_as_percent_of_the_mean_size": 15.3, "mean_absolute_difference_in_changes_between_members_as_percent_of_their_mean_size": null}, "CCSD(T) against ωB97M-V": {"on_each_member's_sign": {"agree": 4, "disagree": 0}, "on_each_pair's_order": {"agree": 1, "disagree": 2, "too_close_to_tell": 3}, "mean_difference": 43.0, "mean_absolute_difference_as_percent_of_the_mean_size": 15.3, "mean_absolute_difference_in_changes_between_members_as_percent_of_their_mean_size": null}}}]}